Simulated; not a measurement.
{"formula": "C7H6ClNS", "space_group": "P-1", "property": "band gap", "method": {"name": "HSE06, without phonons or spin–orbit coupling, but for the values that name the coupling", "program": "dft", "known_error": ""}, "notes": ["Coordinates of k are in the reciprocal axes of the conventional cell."], "structure": {"cell": {"a": 3.852, "b": 5.585, "c": 16.476, "alpha": 91.02, "beta": 95.71, "gamma": 90.65}, "sites": [["C", "2i", -0.0032, 0.2546, 0.2332], ["C", "2i", 0.0584, 0.7879, 0.6864], ["C", "2i", 0.0623, 0.3725, 0.3756], ["C", "2i", 0.176, 0.4618, 0.2133], ["C", "2i", 0.2359, 0.5784, 0.3551], ["C", "2i", 0.2595, 0.5052, 0.1288], ["C", "2i", 0.2919, 0.6261, 0.2753], ["H", "2i", 0.0219, 0.3385, 0.4385], ["H", "2i", 0.1064, 0.8753, 0.8129], ["H", "2i", 0.1429, 0.1581, 0.0935], ["H", "2i", 0.1978, 0.9477, 0.6711], ["H", "2i", 0.2789, 0.3379, 0.0184], ["H", "2i", 0.4315, 0.7855, 0.2599], ["N", "2i", 0.2008, 0.3255, 0.0756], ["S", "2i", 0.4304, 0.7662, 0.1006], ["Cl", "2i", 0.3993, 0.7774, 0.4325]], "relaxed_in": "r²SCAN+rVV10", "starting_structure": "a measured one from the Crystallography Open Database"}, "values": {"band_gap_eV": 3.16, "gap_type": "direct", "valence_top_at": "zone-boundary point k = (0, 0.5, 0)", "conduction_bottom_at": "zone-boundary point k = (0, 0.5, 0)", "least_direct_gap_eV": 3.16, "band_gap_with_spin_orbit_eV": 3.16}, "ground_state": {"method": "r²SCAN+rVV10", "program": "dft", "energy_above_hull_meV_per_atom": 245, "band_gap_eV": 2.46, "magnetic_order": "none"}, "notes_on_the_results": {"notes": ["The valence bands are as high at the zone-boundary point k = (0, 0.5, −0.5), to within 0.01 eV.", "Spin–orbit coupling doesn't change the gap in r²SCAN on this structure, and so is taken not to change HSE06's.", "The remaining notes are on the crystal's structure and ground state.", "Its volume ends 7% smaller than in the measured structure from which it began. The calculation leaves out thermal and zero-point expansion."]}, "run_times": {"this_property": ["HSE06 single point with band energies (32 atoms, 30 k-points, bands at 8 k-points): 34 s on 16 vCPUs (AMD EPYC).", "r²SCAN single point, 2 runs (32 atoms): 5 s (30 k-points) and 12 s (120 k-points) on 16 vCPUs (AMD EPYC).", "r²SCAN single point with band energies, 2 runs (32 atoms, 30 k-points): 6 s (bands at 51 k-points) and 7 s (bands at 91 k-points) on 16 vCPUs (AMD EPYC).", "r²SCAN+SOC single point with band energies (32 atoms, 30 k-points, with a search for the band edges over many further k-points): 17 s on 16 vCPUs (AMD EPYC).", "Together these used 22 vCPU-minutes.", "Of these, the runs added for a study of the band edges with spin–orbit coupling (methods run: r²SCAN, r²SCAN+SOC) used 13 vCPU-minutes.", "A calculation may also rest on runs that weren't added for it."]}}